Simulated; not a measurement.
{"formula": "CeTe3", "space_group": "Cmcm", "property": "sound speeds, the Debye temperature, and rough estimates of the thermal conductivity", "method": {"name": "Christoffel's equation for sound, starting from the crystal as relaxed in RPBE", "program": "dft", "in_general": "The elastic constants, from strained cells in the ground state's own method, give the speeds and the Debye temperature. Cahill's model gives the conductivity of a glass, and Slack's formula a rough one for the crystal, with no scattering calculated and the anharmonicity guessed from Poisson's ratio. In our test on 51 measured crystals, with r²SCAN's elastic constants, Slack's was typically off by a factor of 2.6, either way. The ground state's own program gives the stresses. Our own scripts fit the elastic constants to them, and apply the published formulas.", "caveats": ["The ground state's runs didn't search the filling of the open d or f shell, so a state of lower energy, perhaps with a gap, may have been missed."]}, "caution": "Some of these results are doubtful; see the notes after them.", "values": {"longitudinal_sound_speed_of_a_polycrystal_in_km/s": null, "shear_sound_speed_of_a_polycrystal_in_km/s": null, "Debye_mean_of_the_sound_speeds_in_km/s": null, "highest_sound_speed_in_any_direction_in_km/s": null, "lowest_sound_speed_in_any_direction_in_km/s": null, "acoustic_impedance_of_a_polycrystal_in_MRayl": null, "Debye_temperature_from_the_elastic_constants_in_K": null, "least_lattice_thermal_conductivity_at_300_K_by_Cahill's_model_in_W/(m_K)": null, "lattice_thermal_conductivity_at_300_K_by_Slack's_formula_in_W/(m_K)": null}, "structure": {"cell": {"a": 4.444, "b": 30.458, "c": 4.489}, "sites": [["Ce", "4c", 0, 0.1798, 0.25], ["Te", "4c", 0, 0.2894, 0.25], ["Te", "4c", 0, 0.598, 0.25], ["Te", "4c", 0, 0.9018, 0.25]], "relaxed_in": "RPBE", "starting_structure": "a calculated one from the Materials Project"}, "notes_on_the_results": {"notes": ["Sound, from the elastic constants by the DFT code's RPBE: there are no speeds to give.", "Elastic constants in GPa (atoms relaxed under strains of about 2%, x along a and y in the plane of a and b): C₁₁ = 68.9, C₁₂ = 0.6, C₁₃ = 37.9, C₂₂ = 2.1, C₂₃ = 0.4, C₃₃ = 69.5, C₄₄ = 0.1, C₅₅ = 35.8, C₆₆ = −0.1.", "No moduli are given, since the strain ε₆ costs too little to tell whether the crystal is mechanically stable.", "A strain moves atoms by up to 0.15 Å, so a constant may depend on the strain's size."]}, "run_times": {"this_calculation": ["RPBE relaxation in a fixed cell for the elastic constants, 7 runs (8 atoms, 13×13×13 k-mesh, spin-polarised): from 9.0 min (3 steps) to 42 min (4 steps) on 16 vCPUs (AMD EPYC), summing to 3.3 h.", "RPBE single point for the elastic constants (8 atoms, 13×13×13 k-mesh, spin-polarised): 7.7 min on 16 vCPUs (Intel Xeon).", "Together these used 56 vCPU-hours."]}}